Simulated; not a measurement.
{"formula": "Rh2MnGe", "space_group": "P4/mmm", "property": "relaxed structure and formation energy", "method": {"name": "r²SCAN", "program": "dft", "known_error": "On magnetic metals in our tests, it missed measured formation enthalpies by 0.08 eV per atom and volumes by 2% on average. Its competing phases and elements may have used any of our builds. Put on one zero, their energies agreed within 0.13 meV per atom in nine of ten, but about one magnetic run in fifty ended in another state."}, "notes": ["A learned potential took the relaxation's first steps, and DFT finished it. No distortion of lower symmetry was looked for, except any that an order of spins or orbitals brings, so the crystal may be unstable against one.", "The hull is built from a list of measured and predicted phases of these elements, in the same method. Most of those were relaxed by a learned potential and then loosely by DFT, which in a few left the potential's cell as it was.", "In our tests the cohesive energies of 22 transition metals missed by 0.4 eV per atom on average, and a compound carries its elements' errors in proportion.", "The states at the Fermi level are averaged over about 0.1 eV.", "The formation energy is relative to fcc Rh, antiferromagnetic δ-Mn (lower in r²SCAN than its usual form) and diamond Ge.", "r²SCAN can give a metal moments that are too large, or that the real one lacks, and can choose the wrong order."], "structure": {"cell": {"a": 4.159, "c": 3.21}, "sites": [["Rh", "2e", 0, 0.5, 0.5], ["Mn", "1a", 0, 0, 0], ["Ge", "1c", 0.5, 0.5, 0]], "relaxed_in": "r²SCAN", "before_relaxation": {"source": "a calculated one from the Open Quantum Materials Database", "space_group": "P4/mmm", "cell": {"a": 4.154, "c": 3.284}, "sites": [["Rh", "2e", 0, 0.5, 0.5], ["Mn", "1a", 0, 0, 0], ["Ge", "1c", 0.5, 0.5, 0]]}}, "values": {"formation_energy_eV_per_atom": -0.524, "energy_above_hull_meV_per_atom": 62, "cohesive_energy_eV_per_atom": 5.02, "band_gap_eV": 0.0, "states_at_fermi_level_per_eV_per_atom": 0.36, "unenhanced_sommerfeld_coefficient_mJ_per_K2_per_mol_of_atoms": 0.84, "density_g_per_cm3": 9.97, "volume_Å3_per_atom": 13.88, "magnetic_order": "ferromagnetic", "kind_of_order_is_decided_in_this_method": true, "net_moment_μB_per_formula_unit": 4.86, "dimensions_of_bonding": 3, "is_polar": false, "nearest_neighbours_Å": {"Rh–Ge": 2.63, "Rh–Mn": 2.63}, "neighbours": {"Rh": "4 Mn at 2.63 Å, 4 Ge at 2.63 Å and 4 Rh at 2.94 Å", "Mn": "8 Rh at 2.63 Å and 4 Ge at 2.94 Å", "Ge": "8 Rh at 2.63 Å and 4 Mn at 2.94 Å"}, "shortest_distances_of_other_pairs_Å": {"Mn–Mn": 3.21, "Ge–Ge": 3.21}, "lowest_mixture_of_other_formulas": [{"formula": "Mn2Rh3Ge", "space_group": "P-3m1", "share_of_atoms": 0.75, "formation_energy_eV_per_atom": -0.575, "structure_is_by_analogy": true}, {"formula": "RhGe", "space_group": "Pnma", "share_of_atoms": 0.25, "formation_energy_eV_per_atom": -0.558, "structure_is_from": "the Materials Project"}], "energy_above_that_mixture_meV_per_atom": 47}, "measured": ["Measured on Rh2MnGe (L21, Fm-3m): saturation moment per atom 1.07 μB (spontaneous magnetisation at 4.2 or 5 K).", "Measured on Rh2MnGe (Fm-3m): saturation moment per atom 1.155 μB (saturation magnetisation)."], "notes_on_the_results": {"notes": ["The crystal lies 62 meV per atom above another structure of this formula, one from the Materials Project in space group Fm-3m. That structure has a formation energy of −0.586 eV per atom and 13.7 Å³ per atom, and is listed with 4 atoms in its primitive cell. On its own mesh of k-points, that structure's gap is zero in r²SCAN. The Materials Project or the COD lists a sample in that space group."]}, "run_times": {"relaxation_and_ground_state": ["The learned potential PET-OMat, first guess at the structure, which DFT may not use (4 atoms): 12 s on 4 vCPUs (AMD EPYC).", "r²SCAN single point, 13 runs (spin-polarised): from 7 s (4 atoms, 160 k-points) to 33 s (16 atoms, 144 k-points, light settings) on 4 vCPUs (Intel Xeon), summing to 2.9 min.", "r²SCAN single point, 3 runs (spin-polarised): from 15 s (16 atoms, 144 k-points, light settings) to 18 s (8 atoms, 1,792 k-points) on 16 vCPUs (Intel Xeon), summing to 49 s.", "r²SCAN relaxation (4 atoms, 686 k-points, spin-polarised, 6 steps): 22 s on 4 vCPUs (Intel Xeon).", "r²SCAN relaxation, 3 runs (spin-polarised, 5 steps): from 13 s (8 atoms, 350 k-points) to 26 s (4 atoms, 3,584 k-points) on 16 vCPUs (Intel Xeon), summing to 57 s.", "r²SCAN single point with band energies (4 atoms, 3,584 k-points, bands at 333 k-points, spin-polarised): 12 s on 16 vCPUs (Intel Xeon).", "Together these used 45 vCPU-minutes."]}}